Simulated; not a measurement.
{"material": "amorphous Zn₆₃Al₂₂W₁₀Mg₅ oxide", "nominal_atomic_percent": {"Al": 9.52, "Mg": 2.16, "O": 56.71, "W": 4.33, "Zn": 27.27}, "how_its_cells_were_made": "The learned potential PET-MAD-S 1.6 cooled 6 melts of about 99 atoms (starting temperature 2900 to 3300 K) at 65 to 72 K/ps, with its pressure corrected to DFT's, to 45% of their starting temperature, and then to 300 K in a few ps. VASP, in r²SCAN+rVV10 without spin, then relaxed each glass's atoms and volume at 0 K. Springs kept the hot anions from pairing. So fast a quench leaves more disorder than a real glass has, and the composition may really crystallise or unmix.", "cell": "Number 2 of 6. One cell's values scatter about the glass's.", "atoms_in_the_cell": {"Al": 10, "Mg": 2, "O": 56, "W": 4, "Zn": 27}, "structure": {"method": "A learned potential's quench, last relaxed in r²SCAN+rVV10 by our DFT code.", "cubic_cell_side_angstrom": 10.528, "positions_angstrom": {"Al": [[0.77, 7.3, 8.32], [5.96, 4.58, 3.75], [8.01, 2.2, 8.14], [2.27, 9.25, 1.97], [1.7, 0.23, 5.03], [3.72, 1.19, 2.73], [0.43, 9.75, 10.41], [4.64, 2.38, 5.42], [7.62, 2.46, 5.13], [4.75, 10.03, 5.2]], "Mg": [[8.84, 9.56, 8.36], [8.03, 4.99, 6.03]], "O": [[5.2, 10.09, 9.65], [0.41, 1.48, 4.48], [0.54, 7.46, 3.8], [4.4, 4.8, 2.94], [1.74, 4.05, 9.7], [5.36, 5.32, 8.2], [0.29, 8.93, 8.76], [0.44, 9.7, 1.72], [9.47, 6.08, 5.42], [3.35, 6.53, 5.83], [8.79, 3.62, 4.48], [8.52, 8.32, 4.1], [6.45, 2.0, 9.06], [6.96, 4.5, 2.29], [2.29, 0.06, 3.19], [10.23, 6.08, 8.99], [7.46, 8.31, 9.2], [8.88, 8.46, 6.76], [2.31, 2.27, 1.82], [0.92, 3.94, 6.85], [4.16, 7.14, 0.29], [4.3, 4.46, 10.45], [0.3, 9.57, 5.3], [6.04, 2.99, 4.51], [9.18, 3.0, 9.19], [3.59, 2.11, 8.85], [2.06, 5.73, 1.31], [3.43, 2.19, 4.21], [1.37, 4.62, 4.18], [8.78, 7.57, 1.2], [4.95, 0.1, 3.59], [4.91, 1.92, 1.52], [3.05, 9.53, 5.48], [9.79, 5.06, 1.69], [5.0, 7.78, 8.57], [6.01, 7.47, 2.66], [6.98, 10.34, 1.48], [7.97, 0.87, 4.57], [9.4, 1.88, 1.84], [2.04, 8.78, 0.15], [7.68, 6.22, 7.53], [7.59, 3.17, 6.75], [8.75, 0.76, 7.45], [0.89, 7.26, 6.57], [1.79, 1.05, 6.64], [2.97, 7.92, 2.85], [1.09, 0.84, 9.92], [9.23, 10.3, 10.2], [6.38, 5.67, 5.05], [7.12, 5.84, 10.31], [3.91, 9.76, 1.16], [2.35, 6.61, 8.91], [4.12, 3.56, 6.59], [3.05, 9.28, 8.38], [5.06, 0.9, 6.26], [5.57, 8.61, 5.74]], "W": [[6.6, 6.7, 8.81], [9.82, 7.84, 5.42], [2.76, 5.42, 10.26], [3.87, 8.79, 9.97]], "Zn": [[0.67, 1.28, 2.53], [4.81, 5.4, 6.33], [9.53, 0.47, 5.69], [8.08, 0.71, 2.72], [5.32, 3.74, 1.38], [9.81, 8.42, 2.58], [7.32, 6.38, 1.73], [3.97, 8.09, 6.89], [5.52, 9.31, 2.33], [9.46, 6.04, 0.13], [6.67, 7.63, 4.57], [2.38, 7.85, 4.64], [5.06, 3.47, 8.62], [2.42, 2.73, 7.31], [7.91, 9.09, 0.4], [2.52, 2.11, 10.45], [4.91, 0.79, 8.16], [8.84, 3.66, 2.51], [9.73, 1.67, 10.43], [0.56, 5.77, 2.86], [1.5, 10.5, 8.1], [5.98, 1.01, 0.24], [2.71, 3.72, 3.18], [0.17, 3.3, 5.07], [10.51, 4.2, 8.53], [1.69, 5.51, 5.97], [4.21, 6.65, 2.32]]}}, "density": {"method": "The volume that VASP's r²SCAN+rVV10 gave after the learned potential's quench.", "known_error": "It was 4% from the measured density (root mean square) in 45 oxide glasses and dense films.", "g_per_cm3": 5.29}, "thermal_conductivity": {"method": "Calculated by the harmonic theory of Allen and Feldman, in r²SCAN+rVV10 without spin, by our plane-wave PAW DFT code. That relaxed the cell's atoms again at its volume, to 0.003 eV/Å, and found its force constants by perturbation theory, at 500 eV and Γ. They were interpolated to 4×4×4 wavevectors, with the long-ranged forces of the Born charges. A mode's diffusivity sums its couplings to the others by the heat flux, and we gave that sum's delta function a Gaussian's standard deviation of 1.2 meV, which is four spacings of the lower half of the modes. The modes have Bose–Einstein statistics, and the structure is frozen at every temperature. Anharmonicity, the long free paths of sound waves, any electrons' heat and a film's interfaces are left out.", "known_error": "It usually reads low, and it failed its check on films. For about 55 bulk oxide glasses at room temperature, it gave a median 0.8 of the measured value, and 0.65 to 1.1 for eight in ten. About a quarter of those were measured as diffusivities, which we multiplied by our own heat capacities. For 19 oxide and nitride films the median was 0.8 too, but that range was 0.5 to 1.6, and it predicted the changes between one laboratory's films no better than assuming none. In–Zn and In–Ga–Zn oxides read 0.45 to 0.75, and no oxide of Hf or Zr could be checked. Other temperatures are nearly unchecked, and the cold values can be much lower still, as Si₃N₄'s was at 100 K.", "at_300_k_w_per_m_k": 0.744, "along_x_y_and_z_at_300_k_w_per_m_k": [0.667, 0.75, 0.815], "by_temperature_w_per_m_k": {"100 K": 0.403, "150 K": 0.536, "200 K": 0.63, "250 K": 0.697, "300 K": 0.744, "400 K": 0.804, "500 K": 0.837, "600 K": 0.857}}, "dielectric_response": {"method": "Perturbation theory in r²SCAN+rVV10 by our DFT code, on a shifted 2×2×2 mesh, with the ions' part from the harmonic modes at Γ. One soft mode can dominate that part in a cell.", "known_error": "These weren't themselves checked against measurements. In 356 oxide cells both constants were a median 2% above those of a method in VASP, whose static constant erred by about 25% against measured oxides. That one was 1.6 to 1.8 times too high for five of nine films with much La or Zr, and only 0.4 to 0.6 of the four highest measured constants, those of Nb₂O₅, SrTa₂O₆, LaLuO₃ and a bismuth borate.", "electronic_dielectric_constant": 3.76, "static_dielectric_constant": 12.8, "mean_born_charges_e": {"Al": 2.81, "Mg": 2.31, "O": -1.99, "W": 5.44, "Zn": 2.11}}, "run_times": ["r²SCAN+rVV10 relaxation, perturbation theory with a field and Allen–Feldman sums in our DFT code (99 atoms): 562 s on 16 vCPUs (AMD EPYC)."]}